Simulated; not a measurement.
{"formula": "Ba2BiVO6", "space_group": "Cmc2_1", "property": "piezoelectric response", "method": {"name": "r²SCAN, from the Berry phases and stresses of strained cells, the Born charges and the vibrations at Γ, at 0 K", "program": "dft", "known_error": "In our tests of r²SCAN on three crystals like wurtzite, d₃₃ was 2 to 20% from the measured one, and a soft crystal's coefficients, or those whose electrons' and atoms' parts largely cancel, can be much further off."}, "notes": ["The coefficients are the independent ones of one domain, in Voigt's notation, with x along a and y in the plane of a and b. e is for a held strain, and d for a free crystal.", "The values leave out spin–orbit coupling.", "The remaining notes are on the crystal's structure and ground state.", "With spin–orbit coupling a gap in r²SCAN is usually too narrow, so it needn't be nearer the real one than the gap without."], "caution": "Some of these results are doubtful; see the notes after them.", "values": {"largest_longitudinal_e_C_per_m2": 0.34, "largest_longitudinal_d_pC_per_N": 3.9, "largest_shear_d_pC_per_N": 13.7, "size_of_hydrostatic_d_pC_per_N": 5.4, "largest_longitudinal_g_mV_m_per_N": 34.0, "largest_thickness_coupling_k2_percent": 0.8, "largest_shear_thickness_coupling_k2_percent": 3.6, "largest_clamped_film_e31f_C_per_m2": 0.43, "largest_harvesting_figure_GPa": 1.7, "e_C_per_m2": {"e15": -0.1, "e24": -0.27, "e31": 0.2, "e32": 0.19, "e33": 0.34}, "d_pC_per_N": {"d15": -5.4, "d24": -13.7, "d31": 0.5, "d32": 2.7, "d33": 2.2}, "elastic_constants_GPa": {"C11": 97.9, "C12": 19.9, "C13": 43.5, "C22": 44.4, "C23": 28.9, "C33": 111, "C44": 19.7, "C55": 17.9, "C66": 6.3}}, "structure": {"cell": {"a": 10.047, "b": 12.803, "c": 5.86}, "sites": [["Ba", "8b", 0.1977, 0.1117, 0], ["Bi", "4a", 0, 0.4232, 0.0227], ["V", "4a", 0, 0.1873, 0.4527], ["O", "4a", 0, 0.0619, 0.3465], ["O", "4a", 0, 0.191, 0.7442], ["O", "8b", 0.1338, 0.4944, 0.762], ["O", "8b", 0.139, 0.2454, 0.3405]], "relaxed_in": "r²SCAN", "starting_structure": "a calculated one from the Open Quantum Materials Database"}, "ground_state": {"method": "r²SCAN", "program": "dft", "energy_above_hull_meV_per_atom": 44, "magnetic_order": "none"}, "notes_on_the_results": {"notes": ["The longitudinal e is largest in size along c, at +0.34 C/m². Of that, −0.36 comes from the electrons with the atoms held, and +0.70 from the atoms' shifts.", "A plate's most nearly longitudinal thickness vibration has a coupling k² of up to 0.8%, with the plate's normal along c. Along it, the static permittivity with the cell held is 15.8, and the stiffness against stretching is 111 GPa. A shear thickness vibration's k² is up to 3.6%, with the normal along b.", "In a film that its substrate holds in the plane, the transverse coefficient e₃₁,f, which is the charge on its faces for a stretch in the plane, is up to 0.43 C/m² in size, with the film's normal along (x, y, z) = (0.00, 0.87, 0.49). The harvesting figure e₃₁,f²/ε is up to 1.7 GPa, with the normal along (x, y, z) = (0.00, 0.88, 0.47), where the film's relative permittivity is 12.3.", "In size, the largest longitudinal d is 3.9 pC/N, along (x, y, z) = (0.00, 0.85, 0.53). The largest voltage coefficient g of a plate with electrodes on its faces, which is d over the free crystal's permittivity, both along its normal, is 34.0 mV m/N, along (x, y, z) = (0.00, 0.87, 0.50). The largest shear coefficient of any cut is 13.7 pC/N in size, with the field along b, and the shear in a plane that contains the field. The hydrostatic coefficient, which is the polarisation that an equal pressure on all sides gives, is 5.4 pC/N in size. For a field along the polar axis, in whichever sense gives the larger result, the least of the three principal strain coefficients is 0.5 pC/N. That is no further from zero than its error of 0.8 pC/N, so its sign isn't settled.", "The remaining notes are on the crystal's structure and ground state.", "Without spin–orbit coupling, a wide gap in r²SCAN of an oxide of Bi is typically within about 10% of the measured edge of absorption."]}, "run_times": {"this_property": ["r²SCAN DFPT Γ-point phonons, permittivity and Born charges with their ground state (20 atoms, 32 k-points, 128-point k-mesh for the field's response in a reduced basis): 19 min on 16 vCPUs (Intel Xeon).", "r²SCAN single point with Berry-phase polarisation, 7 runs (20 atoms, 45 k-points): 1.9 to 2.5 min each on 4 vCPUs (Intel Xeon), summing to 16 min.", "Together these used 6.1 vCPU-hours."]}}